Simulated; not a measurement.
{"formula": "FeCo4", "space_group": "I4/mmm", "property": "magnetocrystalline anisotropy and orbital moments", "method": {"name": "r²SCAN with spin–orbit coupling, in the projected form, by second variation, summed by tetrahedra", "program": "dft", "known_error": "On 20 ferromagnetic metals in our tests, given their measured structures and orders, it had the measured easy direction for 16 and the anisotropy constant within a factor of two for 10, but another order can reverse its sign. r²SCAN has no unique form for spins that can tilt. On 60 random magnets with small cells, in the DFT code but with smearing, older PAW data and coarser k-meshes, the spin–orbit part in its multicollinear form, which we trust less, differed from the projected form's by a median of 21%, and had the other sign for 6. In the projected form, second variation came within 10% of self-consistent runs for 56 of the 58 of those that had both."}, "notes": ["Spin–orbit coupling is added to the collinear state by second variation. In r²SCAN the spin moments within atomic spheres are Fe 3.03, Co1 2.09, Co2 1.99 μB. The magnetic atoms are taken to be those of Fe, Co1 and Co2.", "The anisotropy is for 0 K, and includes the dipolar energy. We haven't tested the orbital moments against measurements.", "An element's sites are numbered as they come in the structure.", "The remaining notes are on the crystal's structure and ground state.", "r²SCAN puts the magnetic metals Cr, Fe and Co too low in energy beside many of their compounds, so one that has been made can seem unstable, most of all where that element is among its competing phases.", "r²SCAN can give a metal moments that are too large, or that the real one lacks, and can choose the wrong order."], "structure": {"cell": {"a": 2.811, "c": 14.125}, "sites": [["Fe", "2a", 0, 0, 0], ["Co", "4e", 0, 0, 0.202], ["Co", "4e", 0, 0, 0.3995]], "relaxed_in": "r²SCAN", "starting_structure": "a calculated one from the Alexandria database"}, "values": {"anisotropy_constant_MJ_per_m3": -0.17, "anisotropy_energy_meV_per_magnetic_atom": -0.012, "easy_plane_at_right_angles_to": "c", "direction_is_clear_of_the_k_point_error": true, "field_that_turns_it_out_of_the_plane_T": 0.2, "spin_magnetisation_T": 2.22, "orbital_moments_μB": {"spins along c": {"Fe": 0.05, "Co1": 0.077, "Co2": 0.064}, "spins along a": {"Fe": 0.051, "Co1": 0.078, "Co2": 0.066}}}, "measured": ["Measured on Fe0.2Co0.8 (alloy): saturation moment per atom 1.95 μB."], "ground_state": {"method": "r²SCAN", "program": "dft", "energy_above_hull_meV_per_atom": 4, "magnetic_order": "ferromagnetic"}, "notes_on_the_results": {"notes": ["The spins lie in the plane at right angles to c. Along c they cost 0.0121 meV per magnetic atom more, so K = −0.174 MJ/m³, to within about 0.026 from the k-points and how they are summed.", "In meV per magnetic atom, the energy along a less that along c is made of −0.0123 from spin–orbit coupling in second variation with smearing, +0.0018 from removing the smearing and −0.0016 from the dipolar fields between the atoms (without a sample's shape). Half the change in each element's spin–orbit energy is Fe −0.0022, Co −0.0104. That splits what two elements cause together equally between them, and would add up to the first part if second order were exact.", "Orbital moments are means over a site's atoms, projected on orthogonalised (Löwdin) atomic orbitals, in second variation, and positive where parallel to the atom's spin.", "As a magnet it has no easy axis, and so no magnetic hardness.", "The dipolar part is summed over the spin density of the run without spin–orbit coupling. It leaves out each atom's field on itself, taking an atom to be all the points that lie nearest to it.", "In its projected form, r²SCAN sees the spin density only along the direction that is being tested, so a tilt of the spins away from that direction has no exchange field.", "The finest k-mesh has 5,400 points. The directions' energies are summed on it by tetrahedra, which have no smearing but converge more slowly with the k-mesh. The density, the spin and orbital moments and the elements' shares have a Gaussian smearing of 0.1 eV. The PAW data and the cutoff, of 561 eV, are the defaults of the DFT code."]}, "run_times": {"this_property": ["r²SCAN single point (5 atoms, 675 k-points, spin-polarised): 11 s on 4 vCPUs (Intel Xeon).", "NumPy and SciPy, dipolar sum over the spin density: 2 s on 4 vCPUs (Intel Xeon).", "r²SCAN single point with force-theorem magnetic anisotropy, continued from the converged state (5 atoms, 675 k-points, 5,400-point k-mesh for the non-self-consistent bands, spin-polarised): 83 s on 4 vCPUs (Intel Xeon).", "Together these used 6.4 vCPU-minutes."]}}